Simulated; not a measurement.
{"formula": "Ra2TiTaO6", "space_group": "I4/mmm", "property": "refractive index and optical absorption", "method": {"name": "r²SCAN+U by independent particles, moved to HSE06's gap, without excitons, local fields, phonons or spin–orbit coupling", "program": "dft", "known_error": "We have no test on magnets, and in our tests on 54 other crystals with direct gaps over 1.2 eV, it missed the refractive index measured below the gap by 3% on average."}, "notes": ["In a magnet one shift for all transitions is crude, and those within an ion's own shell, which colour many such crystals, are missing.", "HSE06 can hold up moments and open a false gap in a compound that is really a metal, as many with one d electron or a mixed valence are.", "The onsets share the error of HSE06's gap. In our tests on seven magnetic oxides of Ti or V, HSE06's gap was 0.9 to 2.2 eV wider than the measured one.", "The remaining notes are on the crystal's structure and ground state.", "Nearly all the compounds of Ra from which the hull is built are copies of like elements' compounds, so a missing competing phase is likelier than usual.", "r²SCAN+U can choose the wrong magnetic order, or give one to a crystal that really has none.", "A U can give moments to a compound with one d electron that really has none, as it does the metal SrVO₃, and VO₂, whose ions really pair.", "With a U, an order of the d orbitals can distort a crystal far more than it really does."], "caution": "Some of these results are doubtful; see the notes after them.", "structure": {"cell": {"a": 5.913, "c": 8.103}, "sites": [["Ra", "4d", 0, 0.5, 0.25], ["Ti", "2a", 0, 0, 0], ["Ta", "2b", 0, 0, 0.5], ["O", "4e", 0, 0, 0.2485], ["O", "8h", 0.2605, 0.2605, 0]], "relaxed_in": "r²SCAN+U (U = 1.4 eV on Ti)", "starting_structure": "a guess, made by putting other elements into another crystal's structure, with its cell estimated from like compounds, by learned potentials and a fit to DFT's volumes"}, "values": {"refractive_index_at_long_wavelengths": 2.18, "electronic_permittivity": 4.74, "refractive_index_at_589_nm": 2.26, "refractive_index_at_589_nm_by_polarisation": {"across c": 2.28, "along c": 2.22}, "birefringence_at_long_wavelengths": 0.027, "birefringence_at_589_nm": 0.053, "abbe_number": null, "onset_of_direct_absorption_at_1_per_μm_eV": 3.45, "onset_above_band_gap_eV": 1.69, "onset_of_direct_absorption_at_10_per_μm_eV": 3.51, "direct_absorption_at_589_nm_per_μm": 0.062, "efficiency_of_an_ideal_solar_cell_0.5_μm_thick_by_direct_absorption_percent": 2.1}, "ground_state": {"method": "r²SCAN+U", "program": "dft", "energy_above_hull_meV_per_atom": 0, "magnetic_order": "antiferromagnetic"}, "notes_on_the_results": {"notes": ["Every transition is moved up by 0.80 eV, which makes the least direct gap 1.84 eV, as in HSE06. The band gap in HSE06 is 1.77 eV, and without phonons nothing is absorbed between the two.", "The transition across r²SCAN+U's least direct gap is forbidden or nearly so: its Kane energy 2|p|²/m is under 0.01 eV. The first transition at that point whose mean Kane energy is 1 eV or more lies 1.73 eV higher.", "Direct absorption that is under 1 per μm, but can still matter in a thick piece, begins at the least direct gap of 1.84 eV.", "Some polarisation reaches 1 per μm at 3.40 eV, and at 4.04 eV all of them do, a spread of 0.64 eV. By axis, it is first reached at 3.44 eV across c and 4.04 eV along c.", "Up to 9 eV, the mean ε₂, smoothed by 0.1 eV, has peaks of 3.9 at 3.6 eV and 6.7 at 6.7 eV.", "Light of 589 nm lies above the direct gap, so the index there is the real part of a complex one, which we haven't tested and which can change fast with the wavelength. The mean index rises by 0.0670 from 656 to 486 nm, for an Abbe number of 18.8, which doesn't count, since the crystal absorbs at or near those wavelengths.", "Sunlight (AM1.5G) offers 20.6 mA/cm² above the band gap of 1.77 eV, of which a film 500 nm thick on a mirror, with no reflection at its front, absorbs 1.6 by direct transitions. With only the radiative loss of a perfect absorber with that gap, a film's efficiency would be 2.1%.", "The order of its spins splits polarisations that the given structure makes alike, so the spread of the onsets is unsure, and the birefringence may owe something to that order.", "The remaining notes are on the crystal's structure and ground state.", "The crystal's relaxation began in space group Fm-3m with 10 atoms in the primitive cell, and didn't keep that symmetry."]}, "run_times": {"this_property": ["HSE06 single point with band energies (20 atoms, 3×3×3 k-mesh, bands at 9 k-points, spin-polarised): 82 s on 32 vCPUs (Intel Xeon).", "r²SCAN+U single point with independent-particle optics, 2 runs (20 atoms, 192 k-points, spin-polarised): 44 s (1 k-point for the optics, 66 empty bands) and 42 min (101 empty bands, k·p interpolation between the k-points) on 16 vCPUs (Intel Xeon).", "Together these used 12 vCPU-hours."]}}